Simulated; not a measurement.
{"film": "amorphous InGaZnO₄ of low density (4.75 g/cm³)", "defect": "one H in an oxygen vacancy", "method": "Plane-wave PAW DFT in VASP 6.6.1, with the potentials In_d, Ga_d_GW, Zn, O and H, at 450 eV, in a periodic amorphous cell of about 72 metal atoms, made self-consistent at the one k-point (¼, ¼, ¼). Each run begins with a rough one in PBEsol, which in a charged cell gives a BRMIX warning, as it starts from neutral atoms. Every run is a single point at a structure that r²SCAN relaxed in our DFT code, in a cell that a learned potential had quenched. A defect's structure is a minimum from a search about one site. It needn't be the lowest there, nor its charge the stable one. The cell has one defect for about 100 O, and a uniform background cancels any charge. Its O are matched to the perfect film's by the least movement, which also names any vacant site, and a distance from the defect is from the nearest of that site and its H. r²SCAN and LAK are meta-GGAs, and HSE06 is a screened hybrid. A hyperfine coupling, as ESR or ENDOR sees it, is between the cell's one unpaired electron and a nucleus, with the atoms at rest, scalar relativity and no spin–orbit coupling. It has an isotropic (Fermi contact) part and a dipolar one, and its principal values include both. The core's polarisation is included for O, and left out for the metals. The nuclear g-factors are 5.586 for ¹H, −0.758 for ¹⁷O, 1.231 for ¹¹⁵In, 1.344 for ⁶⁹Ga and 0.350 for ⁶⁷Zn, from PySCF's table. An atom's spin is that within its own sphere, so the atoms' spins add up to less than one, and H's small sphere holds only about 37% of a neutral H atom's. The spread is the share of the atoms over which the spin lies, by the participation ratio of their spins' sizes. The pattern's standard deviation is that in field of all the ESR lines together, resolved splittings included, from the couplings of all the cell's In, Ga and H, taken as those isotopes, over all directions, at a g of 2 and in a much greater field. It isn't one line's width, and where one nucleus gives most of it, ESR may see separate lines. In, Ga and Zn count as bonded to O within 2.65, 2.35 and 2.5 Å, and to H within 2.45, 2.2 and 2.25, and H to O within 1.3.", "film's_making": "The film is modelled by 8 cubic, periodic and stoichiometric cells of 168 atoms, with no surface and no hydrogen of their own. A learned potential cooled each from a melt, at 10 K/ps from 1,900 to 700 K, in a swollen box that it then released, which left it less dense, with wider voids. r²SCAN relaxed the cells to zero pressure, though a cube keeps a shear stress of about 1 GPa, and aged them: it put a vacancy (neutral, and +2) or a proton at each O, or a hydride beside each metal atom, relaxed, undid that and relaxed again, and kept any form that was over 0.04 eV lower with no O–O or metal–metal bond. A wider search can still find lower ones. A sputtered or ALD film isn't made so, and its structure may differ.", "known_errors": "Such a form is almost never the stable one, and many sites have none. Of about 2,100, 99% lay over the mean of the two neighbouring charges in HSE06, and a neutral H atom by 1.7 to 3.2 eV. In eight small radicals in r²SCAN, each element's largest principal values were on average within 3% of those of PySCF with all electrons. In another, whose spin lies in a p orbital of O, r²SCAN's isotropic part there was 50% too large, and HSE06's 4%. At a Zn with spin in its d shell, the core's term that is left out can exceed the isotropic coupling. In six defects' cells in r²SCAN, four k-points moved the largest isotropic coupling by at most 3%, though in three the gap closed, so a larger cell, which wasn't tried, might not hold the electron so. LAK's and HSE06's values are at r²SCAN's structure, and would differ at their own. No second code has repeated a film.", "lab_check": "Against the largest principal values at ten nuclei, of interstitial Zn in ZnSe, H in CaF₂, muonium in MgO and the radicals ZnH, GaO and InO, HSE06's median miss was 5%, with eight within 30%, which passes our bars of 15% and three quarters. r²SCAN's was 5%, and LAK's 6%. But the only Ga and In among them, in GaO and InO, were 46 and 68% too small in HSE06, 30 and 44% in r²SCAN, and 10 and 12% in LAK. We found no measured coupling of a vacancy, or in a film.", "series": "Hyperfine couplings: single H atoms in oxygen vacancies in amorphous InGaZnO₄ of low density (4.75 g/cm³)", "cell": {"name": "cell 2, site 127", "atoms_with_no_defect": "In24 Ga24 Zn24 O96", "side_Å": 13.91, "film's_density_g/cm³": 4.75}, "charge": "0", "hydrogen_is": "H on metal", "metals_about_the_vacant_site_in_the_perfect_film": "InGa2", "atoms_within_4_Å_of_the_defect_or_described_below,_by_their_numbers_in_this_cell,_xyz_in_Å": "the vacant site: -3.31 -2.40 -0.45; H 167: 0.00 0.00 0.00; Ga 46: -0.67 1.42 -0.34; In 16: -2.79 -1.92 -2.02; Ga 36: 0.53 -1.53 -1.02; O 74: -1.30 -1.83 -0.52; Ga 34: -3.98 -4.46 -1.07; Zn 65: -1.71 -2.35 1.26; O 131: 1.23 -0.16 -2.14; O 100: 1.03 2.32 -0.04; Zn 53: 1.33 -1.00 1.95; O 96: -1.82 1.65 1.04; O 157: -2.13 -4.73 -1.34; O 89: 1.68 -2.21 0.32; O 133: 0.55 0.69 2.68; Zn 57: 1.87 1.52 -1.59; O 81: -4.78 -4.73 0.57; Zn 66: 1.92 1.65 1.61; O 104: -2.26 -4.15 1.77; Zn 69: -1.51 0.55 2.59; O 146: -1.14 1.97 -2.06; O 136: -4.78 -4.00 -2.67; O 156: 2.89 0.03 1.41; O 154: -1.98 -3.05 -3.63; O 86: 0.14 -2.49 2.54; O 166: -2.95 -0.32 -3.33; O 144: -2.21 -1.21 2.82; O 158: 0.60 -2.79 -2.37; Ga 30: -1.38 -5.42 0.74; Zn 52: -4.00 -4.71 2.45; Ga 31: -0.27 -4.32 -1.87; Ga 29: -5.69 -5.66 -2.93; Ga 26: -1.97 1.20 -3.57", "electrons": "one more than O²⁻, OH⁻, H⁻ and H₂ need", "energy_over_the_mean_of_the_two_neighbouring_charges'_forms_in_HSE06_in_dft,_which_is_positive_if_this_form_is_never_the_stable_one_eV": 2.01, "spin's_spread": {"r²SCAN": 0.029, "LAK": 0.028, "HSE06": 0.024}, "atom_with_the_most_spin_in_its_sphere": {"r²SCAN": "In 16", "LAK": "In 16", "HSE06": "In 16"}, "nuclei,_which_are_any_H_and_the_atoms_with_the_most_spin_or_contact_density": [{"nucleus": "¹H of atom 167", "neighbours_(and_how_many_O_each_metal_has)": "Ga at 1.61 Å (3 O), Ga at 1.91 Å (4 O); nearest O at 2.31 and 2.47 Å", "spin_in_s,_p_and_d": {"r²SCAN": "0.004 0.000 0.000", "LAK": "0.003 0.000 0.000", "HSE06": "0.003 0.000 0.000"}, "isotropic_coupling_MHz": {"r²SCAN": 13.8, "LAK": 11.7, "HSE06": 11.0}, "principal_values_MHz": {"r²SCAN": [12.4, 13.4, 15.8], "LAK": [10.2, 11.2, 13.6], "HSE06": [9.5, 10.5, 12.9]}}, {"nucleus": "¹¹⁵In of atom 16", "neighbours": "O at 2.07, 2.11 and 2.12 Å; nearest metal Ga at 2.96 Å", "from_the_defect_Å": 1.72, "in_the_perfect_film": "O at 2.06, 2.09, 2.15, 2.18 and 2.23 Å; nearest metal Ga at 3.06 Å", "moved_from_there_Å": 0.74, "spin_in_s,_p_and_d": {"r²SCAN": "0.172 0.097 0.000", "LAK": "0.179 0.101 -0.005", "HSE06": "0.197 0.095 0.003"}, "isotropic_coupling_MHz": {"r²SCAN": 5425, "LAK": 5448, "HSE06": 5619}, "principal_values_MHz": {"r²SCAN": [5328, 5330, 5618], "LAK": [5345, 5349, 5650], "HSE06": [5515, 5519, 5822]}}, {"nucleus": "¹⁷O of atom 74", "neighbours_(and_how_many_O_each_metal_has)": "Zn at 1.91 Å (4 O), Ga at 1.92 Å (4 O), In at 2.11 Å (3 O)", "from_the_defect_Å": 2.08, "in_the_perfect_film": "Ga at 1.86 Å (4 O), Ga at 1.89 Å (4 O), In at 2.23 Å (5 O)", "moved_from_there_Å": 1.39, "spin_in_s,_p_and_d": {"r²SCAN": "0.009 0.072 0.000", "LAK": "0.009 0.074 0.000", "HSE06": "0.010 0.070 0.000"}, "isotropic_coupling_MHz": {"r²SCAN": -80, "LAK": -81, "HSE06": -81}, "principal_values_MHz": {"r²SCAN": [-65, -66, -108], "LAK": [-68, -69, -107], "HSE06": [-67, -67, -110]}}, {"nucleus": "¹⁷O of atom 136", "neighbours_(and_how_many_O_each_metal_has)": "Ga at 1.85 Å (4 O), Ga at 1.91 Å (4 O), In at 2.32 Å (6 O)", "from_the_defect_Å": 3.11, "in_the_perfect_film": "Ga at 1.84 Å (4 O), Ga at 1.87 Å (4 O), In at 2.28 Å (6 O)", "moved_from_there_Å": 0.19, "spin_in_s,_p_and_d": {"r²SCAN": "0.008 0.051 0.000", "LAK": "0.008 0.057 0.000", "HSE06": "0.008 0.048 0.000"}, "isotropic_coupling_MHz": {"r²SCAN": -70.0, "LAK": -75.9, "HSE06": -68.8}, "principal_values_MHz": {"r²SCAN": [-59.0, -60.0, -91.0], "LAK": [-65.1, -65.8, -96.8], "HSE06": [-58.1, -59.1, -89.3]}}, {"nucleus": "⁶⁹Ga of atom 34", "neighbours": "O at 1.84, 1.85, 1.89 and 2.02 Å; nearest metal Zn at 2.78 Å", "from_the_defect_Å": 2.25, "in_the_perfect_film": "O at 1.84, 1.87, 1.87 and 1.90 Å; nearest metal Zn at 3.00 Å", "moved_from_there_Å": 0.38, "spin_in_s,_p_and_d": {"r²SCAN": "0.002 0.013 0.011", "LAK": "0.001 0.010 0.011", "HSE06": "0.003 0.014 0.011"}, "isotropic_coupling_MHz": {"r²SCAN": 38.2, "LAK": 13.9, "HSE06": 36.9}, "principal_values_MHz": {"r²SCAN": [21.9, 23.9, 68.9], "LAK": [-1.2, -3.8, 46.7], "HSE06": [20.4, 22.4, 67.7]}}, {"nucleus": "⁶⁹Ga of atom 29", "neighbours": "O at 1.81, 1.84, 1.90 and 1.91 Å; nearest metal Ga at 2.80 Å", "from_the_defect_Å": 4.74, "in_the_perfect_film": "O at 1.82, 1.84, 1.85 and 1.87 Å; nearest metal In at 3.01 Å", "moved_from_there_Å": 0.1, "spin_in_s,_p_and_d": {"r²SCAN": "0.005 0.005 0.001", "LAK": "0.005 0.005 0.001", "HSE06": "0.004 0.005 0.001"}, "isotropic_coupling_MHz": {"r²SCAN": 93, "LAK": 90, "HSE06": 80}, "principal_values_MHz": {"r²SCAN": [88, 89, 100], "LAK": [85, 86, 98], "HSE06": [76, 76, 87]}}, {"nucleus": "⁶⁹Ga of atom 36", "neighbours": "O at 1.85, 1.88, 1.90 and 1.92 Å; H at 1.91 Å; nearest metal Ga at 3.02 Å", "from_the_defect_Å": 1.91, "in_the_perfect_film": "O at 1.83, 1.84, 1.85 and 1.89 Å; nearest metal In at 3.06 Å", "moved_from_there_Å": 0.29, "spin_in_s,_p_and_d": {"r²SCAN": "0.003 0.004 0.002", "LAK": "0.003 0.004 0.002", "HSE06": "0.003 0.004 0.002"}, "isotropic_coupling_MHz": {"r²SCAN": 65.1, "LAK": 60.1, "HSE06": 57.0}, "principal_values_MHz": {"r²SCAN": [61.4, 61.7, 72.1], "LAK": [56.2, 56.5, 67.7], "HSE06": [53.5, 53.7, 63.8]}}, {"nucleus": "⁶⁹Ga of atom 26", "neighbours": "O at 1.83, 1.84, 1.89 and 1.92 Å; nearest metal In at 3.09 Å", "from_the_defect_Å": 4.25, "in_the_perfect_film": "O at 1.81, 1.83, 1.88 and 1.91 Å; nearest metal In at 3.05 Å", "moved_from_there_Å": 0.1, "spin_in_s,_p_and_d": {"r²SCAN": "0.003 0.003 0.001", "LAK": "0.002 0.004 0.001", "HSE06": "0.002 0.003 0.001"}, "isotropic_coupling_MHz": {"r²SCAN": 48.4, "LAK": 45.1, "HSE06": 44.5}, "principal_values_MHz": {"r²SCAN": [45.5, 45.8, 53.8], "LAK": [42.1, 42.4, 50.8], "HSE06": [41.7, 41.9, 49.8]}}], "ESR_pattern's_standard_deviation_mT": {"whole": {"r²SCAN": 556.9, "LAK": 559.2, "HSE06": 576.7}, "without_the_nucleus_that_adds_most": {"r²SCAN": 6.2, "LAK": 5.6, "HSE06": 5.3}}, "run_times": ["r²SCAN single point with spin, and hyperfine couplings, in VASP (168 atoms): 2,638 s on 16 vCPUs (AMD EPYC).", "LAK single point with spin, and hyperfine couplings, in VASP (168 atoms): 2,338 s on 16 vCPUs (Intel Xeon).", "HSE06 single point with spin, and hyperfine couplings, in VASP (168 atoms): 5,148 s on 32 vCPUs (AMD EPYC)."]}